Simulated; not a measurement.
{"material": "amorphous SiO₂/largely crystalline HfO₂ with an oxide layer of 75% Dy and 25% Ba", "family": "dipole layers between amorphous silica and largely crystalline hafnia", "design": {"dopant": "Dy", "codopant": "Ba", "share": 25}, "added_cations_1e14_per_cm2": {"Ba": 1.81, "Dy": 5.44}, "method": "Learned potentials made this structure. NEP89 quenched the two films, and PET-MAD relaxed them, and then, with every mass set to 25 u, melted the middle of the stack at 5000 K, held it at 3200 K for 4.5 ps, cooled it to 1400 K in 9 ps and then to 100 K, and relaxed it. r²SCAN in our DFT code at 500 eV (PAW, Γ point, dipole correction) then relaxed it for up to 12 steps, towards 0.12 eV/Å. Atoms tagged 0 stayed where the potentials put them, and those tagged 2 moved as one body. The undoped stacks' and crystalline oxides' values were calculated beforehand in our DFT code, with the same PAW files. A threshold shift is the vacuum step of a blank, which is the same stack with a layer of HfO₂, less this stack's. The learned potential is poor for open 4f shells, so it melted Y in place of Dy, and only the DFT relaxation tells the two apart. There Dy is trivalent, with its 4f electrons held in the core, so their levels are left out of the gap.", "check_against_measurements": "This method missed its check: for six elements, differences between mean shifts were 0.32 V off, where 0.25 was allowed and predicting no change gives 0.44. That supports a large change's direction, and not its size. The other quantities are unchecked. No measured shift was compared for Ba. Measured with Dy alone, in other stacks: about −0.25 V from a 1 nm cap, of which an unknown share reached the interface (Van Elshocht et al., Journal of Vacuum Science and Technology B 27, 209, 2009).", "limits": "There is no silicon channel, gate metal or fixed charge, and the layer was put at the interface by hand. The potentials have no explicit long-range electrostatics. PET-MAD's energies favour large dipoles more than r²SCAN's do, so it probably exaggerates differences between layers. The slab's free faces can set its gap. The melt's height is fixed by an assumed volume for each oxide, which the added thickness mostly repeats.", "note": "This is one small glass. Its step scatters from glass to glass by 0.6 to 1.2 V, depending on the layer, so only the mean of many is a prediction. A state's shares are as our DFT code divides it among the atoms, and another division would give other shares.", "caution": "Some of these results are doubtful; see the notes after them.", "zero_of_the_shifts": "The blank only adds HfO₂ to HfO₂, which should shift nothing, yet its vacuum step lies 0.26 ± 0.05 V from that of the stack with no layer, for an unknown cause. So the zero of these shifts is unsure by about that much, and those from the blank were mostly more negative than the measured ones.", "threshold_shift_of_all_cells_V": {"mean": -0.667, "standard_error": 0.075, "cells": 128, "mean_from_the_stack_with_no_layer": -0.402}, "r2SCAN": {"vacuum_step_hafnia_less_silica_eV": 0.486, "slab_gap_eV": 3.829, "highest_filled_state_shares": {"O": 0.95, "Si": 0.0, "Hf": 0.04, "Dy": 0.0, "Ba": 0.0}, "lowest_empty_state_shares": {"O": 0.71, "Si": 0.25, "Hf": 0.01, "Dy": 0.01, "Ba": 0.02}, "threshold_shift_V": -2.075, "largest_force_left_eV_per_angstrom": 0.28, "dopants": {"Ba": {"effective_coordination_number": 4.78, "oxygen_bond_angstrom": 2.665, "share_of_its_oxygens_on_Si": 0.67, "share_of_its_oxygens_on_Hf": 0.33}, "Dy": {"effective_coordination_number": 5.86, "oxygen_bond_angstrom": 2.291, "share_of_its_oxygens_on_Si": 0.21, "share_of_its_oxygens_on_Hf": 0.71}}, "Si_O_Si_bridges": 45, "oxygens_on_one_Si": 6, "O_O_bonds": 0}, "structure_from_the_learned_potentials": {"cell_angstrom": [10.5, 10.5, 29.0], "elements": "O Si O O Si O O O O O O O Si Si O O Si Si O O Si O O O O O O Si Si O Si Si O Si Si Si O Si O O O Si Si O O O O O Si Si O O Si Si O O O O O O Si O O O O Si O O O O Si O O O O Hf O O Hf O O O O O O O Hf O O O O O O Hf O O O O Hf O O O Hf Hf O O Hf Hf O O O O O O O O Hf O Hf O Hf Hf O Hf O Hf O Hf O Hf Hf O Hf O O Hf O Hf Hf O O Hf O Hf O Dy Dy Dy O O O Ba Ba O O Dy O O Dy O O Dy O", "tags": "1110101000100111000001001001111110110001010111110001001000010100101100101222221122111122212121221122121111222111111212221222212121112121222112111111111111111111111", "positions_angstrom": [[2.578, 5.796, 9.912], [9.955, 8.146, 13.81], [0.028, 2.224, 10.836], [10.174, 3.996, 5.119], [7.165, 3.671, 12.739], [6.128, 1.006, 5.597], [5.77, 1.25, 10.189], [4.032, 7.667, 8.22], [0.287, 7.834, 7.435], [8.171, 8.088, 7.784], [6.555, 4.977, 11.937], [9.475, 1.37, 5.51], [5.433, 10.312, 6.491], [3.339, 4.442, 9.431], [9.482, 8.798, 9.819], [9.201, 0.336, 11.512], [9.619, 8.668, 8.185], [2.504, 10.096, 6.753], [2.319, 4.42, 5.497], [2.261, 8.677, 5.951], [0.765, 8.012, 5.89], [6.76, 6.635, 9.85], [1.303, 0.606, 6.38], [10.314, 9.224, 5.28], [7.033, 9.524, 11.094], [5.412, 8.695, 6.174], [7.575, 3.194, 5.421], [1.161, 5.677, 13.238], [0.804, 3.672, 10.746], [4.876, 4.556, 9.969], [5.571, 10.334, 11.02], [8.916, 1.775, 10.792], [10.327, 4.42, 9.709], [4.936, 7.294, 6.916], [5.741, 5.717, 10.763], [2.98, 6.839, 11.081], [6.409, 2.52, 7.723], [6.594, 1.3, 8.784], [6.242, 6.45, 7.363], [2.313, 3.343, 10.138], [8.523, 5.543, 8.343], [8.652, 9.338, 11.156], [10.264, 0.127, 6.164], [8.153, 1.439, 9.376], [2.108, 6.718, 12.402], [0.711, 9.114, 14.102], [4.734, 0.063, 12.362], [3.727, 5.494, 17.982], [9.132, 2.937, 5.827], [0.816, 5.0, 5.751], [6.099, 10.469, 7.974], [2.551, 8.281, 10.432], [6.217, 2.586, 6.098], [9.75, 4.507, 8.217], [4.706, 9.462, 9.973], [9.269, 3.171, 7.432], [0.504, 5.069, 7.349], [4.152, 6.164, 6.04], [0.719, 6.55, 5.187], [1.449, 7.493, 20.025], [3.755, 4.588, 6.27], [1.933, 5.19, 14.545], [2.544, 9.824, 8.345], [3.454, 4.271, 7.834], [9.253, 8.441, 12.334], [7.463, 6.754, 8.356], [8.111, 4.133, 13.964], [8.056, 2.83, 11.624], [3.888, 0.28, 6.35], [4.923, 3.544, 5.772], [3.483, 8.824, 9.208], [9.679, 10.195, 7.627], [1.536, 0.757, 19.774], [2.786, 2.315, 21.861], [0.06, 2.307, 22.056], [4.19, 7.557, 22.351], [2.818, 0.558, 23.812], [8.07, 0.559, 23.812], [10.411, 4.106, 18.501], [1.162, 9.24, 18.318], [0.054, 5.804, 22.06], [8.064, 4.058, 23.827], [5.798, 4.144, 16.088], [3.975, 4.101, 20.258], [9.474, 2.259, 18.31], [6.606, 9.187, 17.609], [9.437, 4.054, 22.351], [2.814, 4.056, 23.822], [0.379, 0.552, 23.871], [9.164, 9.414, 18.059], [2.777, 5.801, 21.864], [9.207, 1.406, 15.331], [8.027, 5.801, 21.866], [7.723, 5.858, 19.684], [8.036, 2.317, 21.866], [0.06, 9.302, 22.052], [6.65, 7.628, 19.85], [3.916, 7.459, 20.111], [1.527, 2.306, 23.443], [8.066, 7.555, 23.817], [0.725, 7.362, 16.5], [5.625, 7.561, 23.881], [2.64, 9.32, 19.786], [10.489, 0.474, 18.604], [3.966, 0.519, 20.261], [6.815, 2.397, 17.775], [4.19, 4.058, 22.351], [6.778, 2.31, 23.448], [5.306, 9.306, 22.059], [4.045, 2.445, 18.091], [9.195, 0.494, 20.216], [1.497, 3.72, 19.631], [1.22, 5.766, 18.304], [1.973, 1.676, 14.06], [9.186, 7.586, 20.122], [0.375, 7.555, 23.876], [5.416, 4.053, 18.007], [5.63, 0.558, 23.874], [9.442, 7.553, 22.348], [5.623, 4.058, 23.88], [7.713, 9.315, 19.633], [4.196, 0.56, 22.347], [2.814, 7.554, 23.818], [6.774, 5.807, 23.451], [5.311, 2.31, 22.058], [7.794, 2.279, 19.636], [5.303, 5.809, 22.065], [0.069, 7.508, 18.558], [2.784, 9.305, 21.863], [2.676, 5.716, 19.778], [2.171, 5.978, 16.41], [0.552, 3.797, 16.542], [1.526, 9.302, 23.443], [3.428, 7.442, 16.211], [8.036, 9.305, 21.864], [2.974, 2.286, 19.781], [0.372, 4.053, 23.877], [9.447, 0.554, 22.346], [6.776, 9.306, 23.445], [6.347, 0.72, 15.529], [9.187, 4.104, 20.184], [1.522, 5.802, 23.447], [3.764, 9.373, 18.159], [0.584, 2.106, 15.455], [3.78, 0.177, 15.814], [5.062, 7.547, 18.144], [8.099, 9.984, 16.087], [2.193, 9.307, 16.251], [8.731, 8.318, 14.872], [6.056, 2.706, 13.432], [6.684, 4.028, 19.736], [1.487, 0.036, 12.131], [8.036, 5.984, 15.758], [6.511, 5.871, 17.982], [1.0, 0.803, 16.813], [5.197, 0.53, 17.619], [4.58, 6.723, 11.357], [0.836, 4.448, 12.17], [4.453, 1.267, 14.171], [10.337, 6.535, 13.679], [9.184, 5.81, 18.167], [7.268, 2.655, 15.507], [6.703, 0.55, 19.619]]}, "structure_after_r2SCAN": {"cell_angstrom": [10.5, 10.5, 29.0], "elements": "O Si O O Si O O O O O O O Si Si O O Si Si O O Si O O O O O O Si Si O Si Si O Si Si Si O Si O O O Si Si O O O O O Si Si O O Si Si O O O O O O Si O O O O Si O O O O Si O O O O Hf O O Hf O O O O O O O Hf O O O O O O Hf O O O O Hf O O O Hf Hf O O Hf Hf O O O O O O O O Hf O Hf O Hf Hf O Hf O Hf O Hf O Hf Hf O Hf O O Hf O Hf Hf O O Hf O Hf O Dy Dy Dy O O O Ba Ba O O Dy O O Dy O O Dy O", "tags": "1110101000100111000001001001111110110001010111110001001000010100101100101222221122111122212121221122121111222111111212221222212121112121222112111111111111111111111", "positions_angstrom": [[2.633, 5.709, 9.899], [10.022, 7.875, 13.61], [0.111, 2.032, 10.575], [10.174, 3.996, 5.119], [7.227, 3.466, 12.607], [6.128, 1.006, 5.597], [5.783, 1.265, 10.185], [4.032, 7.667, 8.22], [0.287, 7.834, 7.435], [8.171, 8.088, 7.784], [6.618, 4.843, 11.9], [9.475, 1.37, 5.51], [5.433, 10.312, 6.491], [3.4, 4.369, 9.423], [9.482, 8.8, 9.796], [9.206, 0.288, 11.497], [9.619, 8.668, 8.185], [2.504, 10.096, 6.753], [2.319, 4.42, 5.497], [2.261, 8.677, 5.951], [0.765, 8.012, 5.89], [6.784, 6.595, 9.851], [1.303, 0.606, 6.38], [10.314, 9.224, 5.28], [7.01, 9.52, 11.098], [5.412, 8.695, 6.174], [7.575, 3.194, 5.421], [1.208, 5.407, 13.062], [0.864, 3.482, 10.583], [4.936, 4.479, 9.943], [5.545, 10.357, 11.038], [8.989, 1.676, 10.674], [10.362, 4.346, 9.671], [4.936, 7.294, 6.916], [5.805, 5.626, 10.759], [3.055, 6.743, 11.062], [6.409, 2.52, 7.723], [6.594, 1.3, 8.784], [6.242, 6.45, 7.363], [2.385, 3.211, 10.006], [8.523, 5.543, 8.343], [8.63, 9.308, 11.136], [10.264, 0.127, 6.164], [8.168, 1.331, 9.297], [2.211, 6.507, 12.381], [0.823, 8.76, 13.935], [4.632, 0.065, 12.317], [3.714, 4.805, 17.677], [9.132, 2.937, 5.827], [0.816, 5.0, 5.751], [6.099, 10.469, 7.974], [2.598, 8.188, 10.427], [6.217, 2.586, 6.098], [9.75, 4.507, 8.217], [4.697, 9.495, 9.95], [9.269, 3.171, 7.432], [0.504, 5.069, 7.349], [4.152, 6.164, 6.04], [0.719, 6.55, 5.187], [1.472, 6.842, 19.807], [3.755, 4.588, 6.27], [1.899, 4.759, 14.327], [2.544, 9.824, 8.345], [3.454, 4.271, 7.834], [9.272, 8.332, 12.217], [7.463, 6.754, 8.356], [8.107, 3.834, 13.911], [8.227, 2.833, 11.449], [3.888, 0.28, 6.35], [4.923, 3.544, 5.772], [3.491, 8.817, 9.211], [9.679, 10.195, 7.627], [1.538, 0.035, 19.539], [2.786, 1.605, 21.577], [0.06, 1.597, 21.772], [4.19, 6.846, 22.068], [2.818, -0.152, 23.528], [8.069, -0.151, 23.529], [10.41, 3.437, 18.28], [1.198, 8.563, 18.042], [0.054, 5.093, 21.776], [8.063, 3.348, 23.543], [5.152, 2.879, 15.742], [3.977, 3.406, 19.943], [9.51, 1.574, 18.033], [6.61, 8.498, 17.256], [9.436, 3.344, 22.068], [2.814, 3.345, 23.538], [0.379, -0.158, 23.587], [9.173, 8.734, 17.808], [2.777, 5.091, 21.58], [9.144, 0.928, 15.053], [8.027, 5.091, 21.582], [7.667, 5.108, 19.391], [8.036, 1.607, 21.582], [0.06, 8.592, 21.769], [6.659, 6.888, 19.449], [3.952, 6.751, 19.773], [1.527, 1.596, 23.16], [8.066, 6.844, 23.533], [0.635, 6.67, 16.262], [5.625, 6.851, 23.597], [2.697, 8.629, 19.496], [10.501, -0.224, 18.369], [3.981, -0.204, 19.984], [6.888, 1.88, 17.477], [4.19, 3.348, 22.067], [6.778, 1.599, 23.164], [5.306, 8.596, 21.776], [4.031, 1.669, 17.904], [9.185, -0.198, 19.941], [1.496, 2.998, 19.342], [1.214, 5.112, 18.111], [1.937, 1.409, 13.938], [9.178, 6.936, 19.874], [0.375, 6.845, 23.592], [5.291, 3.305, 17.743], [5.63, -0.152, 23.59], [9.442, 6.842, 22.065], [5.622, 3.348, 23.596], [7.72, 8.613, 19.348], [4.195, -0.15, 22.064], [2.814, 6.844, 23.535], [6.774, 5.097, 23.168], [5.311, 1.6, 21.775], [7.803, 1.614, 19.352], [5.303, 5.099, 21.781], [0.079, 6.859, 18.374], [2.784, 8.595, 21.579], [2.716, 5.053, 19.514], [2.143, 5.36, 16.213], [0.494, 3.283, 16.285], [1.526, 8.592, 23.16], [3.394, 6.814, 15.967], [8.036, 8.595, 21.58], [2.942, 1.559, 19.545], [0.372, 3.343, 23.594], [9.446, -0.156, 22.062], [6.776, 8.596, 23.162], [6.349, 0.21, 15.282], [9.152, 3.384, 19.906], [1.522, 5.092, 23.164], [3.8, 8.698, 17.839], [0.504, 1.561, 15.302], [3.727, -0.293, 15.57], [5.094, 6.843, 17.76], [8.08, 9.531, 15.892], [2.247, 8.735, 15.997], [8.825, 7.964, 14.685], [6.177, 2.378, 13.144], [6.626, 3.333, 19.502], [1.622, -0.143, 12.038], [8.451, 5.647, 15.559], [6.497, 5.038, 17.537], [0.958, 0.177, 16.57], [5.194, -0.149, 17.302], [4.649, 6.64, 11.341], [0.906, 4.202, 12.007], [4.359, 1.248, 14.269], [10.357, 6.264, 13.39], [9.193, 5.14, 17.985], [7.237, 2.174, 15.267], [6.737, -0.124, 19.22]]}, "notes_on_the_results": {"known_limit": "Where our DFT code holds a lanthanide's 4f shell in the core, it uses pslibrary's PAW files with an added f projector. That projector was set by agreement with VASP, so a repeat in VASP isn't wholly independent. "}, "run_times": ["melt and quench of 2 cells with the learned potential PET-MAD, 64 runs (163 atoms): 2,041 to 4,757 s each on 4 vCPUs (AMD EPYC, Intel Xeon).", "r²SCAN relaxation in our DFT code, 128 runs (163 atoms): 119 to 1,450 s each on 16 vCPUs (AMD EPYC, Intel Xeon).", "HSE06 single point in our DFT code, 4 runs (163 atoms): 458 to 1,595 s each on 16 vCPUs (AMD EPYC, Intel Xeon)."]}